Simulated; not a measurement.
{"formula": "Ba2Pr2Co4O11", "space_group": "P2/m", "property": "a calculation that gave no result", "of": {"calculation": "the phonons' Boltzmann equation", "settings": {"functional": "r2SCAN+U", "temperature": 300, "grain": 100}}, "method": {"name": "the phonons' Boltzmann equation, for the crystal as relaxed in r²SCAN+U (U = 2.3 eV on Co)", "program": "our DFT code"}, "notes": ["The remaining notes are on the crystal's structure and ground state.", "Pr is calculated as trivalent, with its 4f electrons held in the core, so their moment and levels are left out. Its PAW file is pslibrary's, regenerated with an added f projector that was set by agreement with VASP.", "r²SCAN+U can choose the wrong magnetic order, or give one to a crystal that really has none.", "With a U, an order of the d orbitals can distort a crystal far more than it really does."], "caution": "The crystal's structure or ground state is in some doubt; see the notes after the results.", "structure": {"cell": {"a": 7.7, "b": 3.946, "c": 7.895, "beta": 90.15}, "sites": [["Ba", "2m", 0.0002, 0, 0.7514], ["Pr", "2m", 0.4984, 0, 0.7692], ["Co", "2n", 0.2506, 0.5, 0.001], ["Co", "2n", 0.2519, 0.5, 0.4991], ["O", "1b", 0, 0.5, 0], ["O", "1e", 0.5, 0.5, 0], ["O", "1f", 0, 0.5, 0.5], ["O", "2m", 0.2671, 0, 0.9998], ["O", "2m", 0.3002, 0, 0.5009], ["O", "2n", 0.2917, 0.5, 0.7271], ["O", "2n", 0.2965, 0.5, 0.2736]], "relaxed_in": "r²SCAN+U (U = 2.3 eV on Co)", "starting_structure": "a calculated one from the Open Quantum Materials Database"}, "ground_state": {"method": "r²SCAN+U", "program": "our DFT code", "energy_above_hull_meV_per_atom": 15, "magnetic_order_without_4f_moments": "antiferromagnetic"}, "notes_on_the_results": {"notes": ["The conductivity isn't settled, since the calculation of too many of the first displaced supercells failed.", "The remaining notes are on the crystal's structure and ground state.", "The crystal's structure is within 0.1 Å of space group Pmmm.", "The crystal's relaxation began in space group Pmmm with 19 atoms in the primitive cell, and didn't keep that symmetry.", "Another structure of this formula, one from the Materials Project in space group I4/mmm, lies 9 meV per atom below the crystal.", "The crystal comes out as a metal with its U, which suits insulators: a U favours moments, and an order of charges or orbitals that would open a gap can be missed."]}, "run_times": {"this_calculation": ["Drawing of randomly displaced supercells: 3 s on 4 vCPUs (AMD EPYC).", "Our DFT code, r²SCAN+U single point (190 atoms, 12 k-points, spin-polarised): 32 min on 32 vCPUs (AMD EPYC).", "Our DFT code, r²SCAN+U single point, 2 runs (114 atoms, 18 k-points, spin-polarised): 14 to 15 min each on 16 vCPUs (AMD EPYC).", "Our DFT code, r²SCAN+U single point, with its SCF unconverged, 2 runs (190 atoms, 12 k-points, spin-polarised): 6.1 to 11 h each on 32 vCPUs (AMD EPYC).", "Our DFT code, r²SCAN+U single point, out of memory (190 atoms, 12 k-points, spin-polarised): 23 s on 32 vCPUs (AMD EPYC).", "Together these used 577 vCPU-hours."]}}